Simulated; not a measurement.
{"formula": "RbLiY2O4", "space_group": "Cmcm", "property": "electric field gradients and quadrupole couplings", "method": {"name": "r²SCAN", "program": "dft", "known_error": "In our tests on 74 crystals, 83 quadrupole couplings of various elements lay typically 10% from the measured ones, and within 25% four times in five, though small ones can be far off."}, "notes": ["The gradients are for atoms at rest. Vzz is the tensor's principal value of largest size. A coupling is the size of eQVzz/h, for the isotope's tabulated quadrupole moment Q (Stone, IAEA, INDC(NDS)-0833, 2021). A site's number counts its element's sites in the structure's order.", "The remaining notes are on the crystal's structure and ground state.", "The gap in r²SCAN is typically 20 to 30% too narrow, by our tests."], "caution": "Some of these results are doubtful; see the notes after them.", "values": {"sites": {"Rb": {"Vzz_1e21_V_per_m2": 4.36, "asymmetry": 0.79, "isotope": "87Rb", "quadrupole_coupling_size_MHz": 14.1, "highest_NQR_line_MHz": 7.74}, "Li": {"Vzz_1e21_V_per_m2": 0.142, "asymmetry": 0.43, "Vzz_axis": "along b", "isotope": "7Li", "quadrupole_coupling_size_MHz": 0.137, "highest_NQR_line_MHz": 0.071}, "Y": {"Vzz_1e21_V_per_m2": 4.27, "asymmetry": 0.07}, "O1": {"Vzz_1e21_V_per_m2": -1.47, "asymmetry": 0.96, "isotope": "17O", "quadrupole_coupling_size_MHz": 0.91, "highest_NQR_line_MHz": 0.242}, "O2": {"Vzz_1e21_V_per_m2": -0.86, "asymmetry": 0.04, "isotope": "17O", "quadrupole_coupling_size_MHz": 0.534, "highest_NQR_line_MHz": 0.16}, "O3": {"Vzz_1e21_V_per_m2": 1.19, "asymmetry": 0.12, "isotope": "17O", "quadrupole_coupling_size_MHz": 0.734, "highest_NQR_line_MHz": 0.22}}}, "structure": {"cell": {"a": 3.454, "b": 11.624, "c": 11.605}, "sites": [["Rb", "4c", 0, 0.0996, 0.25], ["Li", "4c", 0, 0.8186, 0.25], ["Y", "8f", 0, 0.3653, 0.0586], ["O", "4a", 0, 0, 0], ["O", "4c", 0, 0.3986, 0.25], ["O", "8f", 0, 0.2506, 0.5999]], "relaxed_in": "r²SCAN", "starting_structure": "a calculated one from the Alexandria database"}, "ground_state": {"method": "r²SCAN", "program": "dft", "energy_above_hull_meV_per_atom": 0, "magnetic_order": "none"}, "notes_on_the_results": {"notes": ["Where the asymmetry is near 1, Vzz's sign and axis say little."]}, "run_times": {"this_property": ["r²SCAN single point with electric field gradients (16 atoms, 192 k-points): 23 s on 4 vCPUs (Intel Xeon)."]}}